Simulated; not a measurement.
{"series": "Responses to fields and strains: AlN with 4 X on cation sites and 4 Hf on cation sites, in a cell of 48 formula units, as a film at 0% strain", "what_changes": "the element X", "about": "These values are gathered from the members' own records, and the series may have further members that aren't given here. A pair of members is compared in the methods that have both. The methods disagree on it if two put it in opposite orders, each by more than any stated margin, and it's otherwise too close to tell if one is within that margin. Signs are counted likewise. A percentage is null where the mean size is within the margin. Agreement between methods doesn't show that they're right.", "quantities": [{"quantity": "the wurtzite phase's static permittivity along c", "methods_and_checks": ["DFT, for one domain at 0 K, from structures that the learned potential PET-MAD proposed. Each functional has its own relaxations. Against measurements, the static permittivity of stress-free cells in r²SCAN+rVV10 had errors of −35 to +15% (9 values) in AlN and its alloys."], "members": [{"member": "Mg", "r²SCAN+rVV10": 10.76, "r²SCAN": 10.79, "PBEsol": 11.57, "LDA": 11.28}, {"member": "Ca", "r²SCAN+rVV10": 10.94, "r²SCAN": 10.98, "PBEsol": 11.74, "LDA": 11.46}, {"member": "Zn", "r²SCAN+rVV10": 11.33, "r²SCAN": 11.41, "PBEsol": 12.2, "LDA": 11.85}], "agreement": {"margin": 0.05, "all methods": {"on_each_member's_sign": {"agree": 3, "disagree": 0}, "on_each_pair's_order": {"agree": 3, "disagree": 0}}, "r²SCAN against r²SCAN+rVV10": {"on_each_member's_sign": {"agree": 3, "disagree": 0}, "on_each_pair's_order": {"agree": 3, "disagree": 0}, "mean_difference": 0.05, "mean_absolute_difference_as_percent_of_the_mean_size": 0.5, "mean_absolute_difference_in_changes_between_members_as_percent_of_their_mean_size": 8.8}, "PBEsol against r²SCAN+rVV10": {"on_each_member's_sign": {"agree": 3, "disagree": 0}, "on_each_pair's_order": {"agree": 3, "disagree": 0}, "mean_difference": 0.827, "mean_absolute_difference_as_percent_of_the_mean_size": 7.5, "mean_absolute_difference_in_changes_between_members_as_percent_of_their_mean_size": 12.3}, "LDA against r²SCAN+rVV10": {"on_each_member's_sign": {"agree": 3, "disagree": 0}, "on_each_pair's_order": {"agree": 3, "disagree": 0}, "mean_difference": 0.52, "mean_absolute_difference_as_percent_of_the_mean_size": 4.7, "mean_absolute_difference_in_changes_between_members_as_percent_of_their_mean_size": 0.0}}}, {"quantity": "the wurtzite phase's e33, in C/m²", "methods_and_checks": ["DFT, for one domain at 0 K, from structures that the learned potential PET-MAD proposed. Each functional has its own relaxations. Against measurements, the constants e of stress-free cells in r²SCAN+rVV10 had errors of −13 to +24% (14 values) in AlN and its alloys."], "members": [{"member": "Mg", "r²SCAN+rVV10": 1.91, "r²SCAN": 1.85, "PBEsol": 2.0, "LDA": 2.08}, {"member": "Ca", "r²SCAN+rVV10": 1.73, "r²SCAN": 1.67, "PBEsol": 1.83, "LDA": 1.91}, {"member": "Zn", "r²SCAN+rVV10": 1.76, "r²SCAN": 1.7, "PBEsol": 1.86, "LDA": 1.93}], "agreement": {"margin": 0.015, "all methods": {"on_each_member's_sign": {"agree": 3, "disagree": 0}, "on_each_pair's_order": {"agree": 3, "disagree": 0}}, "r²SCAN against r²SCAN+rVV10": {"on_each_member's_sign": {"agree": 3, "disagree": 0}, "on_each_pair's_order": {"agree": 3, "disagree": 0}, "mean_difference": -0.06, "mean_absolute_difference_as_percent_of_the_mean_size": 3.3, "mean_absolute_difference_in_changes_between_members_as_percent_of_their_mean_size": 0.0}, "PBEsol against r²SCAN+rVV10": {"on_each_member's_sign": {"agree": 3, "disagree": 0}, "on_each_pair's_order": {"agree": 3, "disagree": 0}, "mean_difference": 0.0967, "mean_absolute_difference_as_percent_of_the_mean_size": 5.4, "mean_absolute_difference_in_changes_between_members_as_percent_of_their_mean_size": 5.6}, "LDA against r²SCAN+rVV10": {"on_each_member's_sign": {"agree": 3, "disagree": 0}, "on_each_pair's_order": {"agree": 3, "disagree": 0}, "mean_difference": 0.173, "mean_absolute_difference_as_percent_of_the_mean_size": 9.6, "mean_absolute_difference_in_changes_between_members_as_percent_of_their_mean_size": 5.6}}}, {"quantity": "the wurtzite phase's d33 with its plane clamped, in pm/V", "methods_and_checks": ["DFT, for one domain at 0 K, from structures that the learned potential PET-MAD proposed. Each functional has its own relaxations. Against measurements, the constants d of stress-free cells in r²SCAN+rVV10 had errors of −22 to +28% (9 values) in AlN and its alloys."], "members": [{"member": "Mg", "r²SCAN+rVV10": 6.26, "r²SCAN": 6.07, "PBEsol": 7.17, "LDA": 7.15}, {"member": "Ca", "r²SCAN+rVV10": 5.96, "r²SCAN": 5.77, "PBEsol": 6.89, "LDA": 6.92}, {"member": "Zn", "r²SCAN+rVV10": 5.43, "r²SCAN": 5.25, "PBEsol": 6.24, "LDA": 6.21}], "agreement": {"margin": 0.05, "all methods": {"on_each_member's_sign": {"agree": 3, "disagree": 0}, "on_each_pair's_order": {"agree": 3, "disagree": 0}}, "r²SCAN against r²SCAN+rVV10": {"on_each_member's_sign": {"agree": 3, "disagree": 0}, "on_each_pair's_order": {"agree": 3, "disagree": 0}, "mean_difference": -0.187, "mean_absolute_difference_as_percent_of_the_mean_size": 3.2, "mean_absolute_difference_in_changes_between_members_as_percent_of_their_mean_size": 1.2}, "PBEsol against r²SCAN+rVV10": {"on_each_member's_sign": {"agree": 3, "disagree": 0}, "on_each_pair's_order": {"agree": 3, "disagree": 0}, "mean_difference": 0.883, "mean_absolute_difference_as_percent_of_the_mean_size": 15.0, "mean_absolute_difference_in_changes_between_members_as_percent_of_their_mean_size": 14.5}, "LDA against r²SCAN+rVV10": {"on_each_member's_sign": {"agree": 3, "disagree": 0}, "on_each_pair's_order": {"agree": 3, "disagree": 0}, "mean_difference": 0.877, "mean_absolute_difference_as_percent_of_the_mean_size": 14.9, "mean_absolute_difference_in_changes_between_members_as_percent_of_their_mean_size": 21.7}}}, {"quantity": "the wurtzite phase's thickness coupling kt², in %", "methods_and_checks": ["DFT, for one domain at 0 K, from structures that the learned potential PET-MAD proposed. Each functional has its own relaxations. Against measurements, the coupling of stress-free cells in r²SCAN+rVV10 had errors of −4 to +94% (7 values) in AlN and its alloys."], "members": [{"member": "Mg", "r²SCAN+rVV10": 11.1, "r²SCAN": 10.5, "PBEsol": 12.3, "LDA": 12.9}, {"member": "Ca", "r²SCAN+rVV10": 9.6, "r²SCAN": 9.0, "PBEsol": 10.8, "LDA": 11.5}, {"member": "Zn", "r²SCAN+rVV10": 8.7, "r²SCAN": 8.1, "PBEsol": 9.7, "LDA": 10.3}], "agreement": {"margin": 0.15, "all methods": {"on_each_member's_sign": {"agree": 3, "disagree": 0}, "on_each_pair's_order": {"agree": 3, "disagree": 0}}, "r²SCAN against r²SCAN+rVV10": {"on_each_member's_sign": {"agree": 3, "disagree": 0}, "on_each_pair's_order": {"agree": 3, "disagree": 0}, "mean_difference": -0.6, "mean_absolute_difference_as_percent_of_the_mean_size": 6.1, "mean_absolute_difference_in_changes_between_members_as_percent_of_their_mean_size": 0.0}, "PBEsol against r²SCAN+rVV10": {"on_each_member's_sign": {"agree": 3, "disagree": 0}, "on_each_pair's_order": {"agree": 3, "disagree": 0}, "mean_difference": 1.13, "mean_absolute_difference_as_percent_of_the_mean_size": 11.6, "mean_absolute_difference_in_changes_between_members_as_percent_of_their_mean_size": 8.3}, "LDA against r²SCAN+rVV10": {"on_each_member's_sign": {"agree": 3, "disagree": 0}, "on_each_pair's_order": {"agree": 3, "disagree": 0}, "mean_difference": 1.77, "mean_absolute_difference_as_percent_of_the_mean_size": 18.0, "mean_absolute_difference_in_changes_between_members_as_percent_of_their_mean_size": 12.5}}}, {"quantity": "the wurtzite phase's C33, in GPa", "methods_and_checks": ["DFT, for one domain at 0 K, from structures that the learned potential PET-MAD proposed. Each functional has its own relaxations. Against measurements, the stiffness of stress-free cells in r²SCAN+rVV10 had errors of −16 to +14% (19 values) in AlN and its alloys."], "members": [{"member": "Mg", "r²SCAN+rVV10": 305.0, "r²SCAN": 305.0, "PBEsol": 278.0, "LDA": 290.0}, {"member": "Ca", "r²SCAN+rVV10": 290.0, "r²SCAN": 290.0, "PBEsol": 265.0, "LDA": 276.0}, {"member": "Zn", "r²SCAN+rVV10": 323.0, "r²SCAN": 323.0, "PBEsol": 297.0, "LDA": 311.0}], "agreement": {"margin": 1.5, "all methods": {"on_each_member's_sign": {"agree": 3, "disagree": 0}, "on_each_pair's_order": {"agree": 3, "disagree": 0}}, "r²SCAN against r²SCAN+rVV10": {"on_each_member's_sign": {"agree": 3, "disagree": 0}, "on_each_pair's_order": {"agree": 3, "disagree": 0}, "mean_difference": 0.0, "mean_absolute_difference_as_percent_of_the_mean_size": 0.0, "mean_absolute_difference_in_changes_between_members_as_percent_of_their_mean_size": 0.0}, "PBEsol against r²SCAN+rVV10": {"on_each_member's_sign": {"agree": 3, "disagree": 0}, "on_each_pair's_order": {"agree": 3, "disagree": 0}, "mean_difference": -26.0, "mean_absolute_difference_as_percent_of_the_mean_size": 8.5, "mean_absolute_difference_in_changes_between_members_as_percent_of_their_mean_size": 6.1}, "LDA against r²SCAN+rVV10": {"on_each_member's_sign": {"agree": 3, "disagree": 0}, "on_each_pair's_order": {"agree": 3, "disagree": 0}, "mean_difference": -13.7, "mean_absolute_difference_as_percent_of_the_mean_size": 4.5, "mean_absolute_difference_in_changes_between_members_as_percent_of_their_mean_size": 9.1}}}]}